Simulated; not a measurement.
{"formula": "Li2YBiTe4", "space_group": "P2/m", "property": "band gap", "method": {"name": "HSE06, without phonons or spin–orbit coupling, but for the values that name the coupling", "program": "dft", "known_error": "In our tests on 56 compounds of Tl, Pb or Bi, HSE06 without spin–orbit coupling missed the measured gap by 0.5 eV on average, and was usually too wide."}, "notes": ["The change that spin–orbit coupling makes to the gap is from HSE06 made self-consistent with it.", "In our tests on 16 gaps under 4 eV, HSE06 with the coupling was 0.2 eV narrower than measured on average, and it can be 1 eV narrower in an ionic crystal.", "Coordinates of k are in the reciprocal axes of the conventional cell."], "values": {"band_gap_eV": 1.77, "gap_type": "indirect", "valence_top_at": "zone-boundary point k = (0, 0.5, 0)", "conduction_bottom_at": "zone-boundary point k = (0.5, 0, 0)", "least_direct_gap_eV": 2.05, "least_direct_gap_at": "zone-boundary point k = (0, 0, 0.5)", "band_gap_with_spin_orbit_eV": 1.23, "least_direct_gap_with_spin_orbit_eV": 1.31}, "structure": {"cell": {"a": 7.476, "b": 4.348, "c": 7.565, "beta": 109.72}, "sites": [["Li", "1a", 0, 0, 0], ["Li", "1f", 0, 0.5, 0.5], ["Y", "1e", 0.5, 0.5, 0], ["Bi", "1g", 0.5, 0, 0.5], ["Te", "2m", 0.2439, 0, 0.7505], ["Te", "2n", 0.2393, 0.5, 0.2428]], "relaxed_in": "r²SCAN+rVV10", "starting_structure": "a calculated one from the Alexandria database"}, "ground_state": {"method": "r²SCAN+rVV10", "program": "dft", "energy_above_hull_meV_per_atom": 10, "band_gap_eV": 1.61, "band_gap_with_spin_orbit_eV": 1.09, "magnetic_order": "none"}, "run_times": {"this_property": ["HSE06 single point with band energies (8 atoms, 48 k-points, bands at 7 k-points): 11 s on 16 vCPUs (AMD EPYC).", "HSE06 single point (8 atoms, 16 k-points): 7 s on 16 vCPUs (Intel Xeon).", "HSE06+SOC single point (8 atoms, 16 k-points): 95 s on 16 vCPUs (Intel Xeon).", "Together these used 30 vCPU-minutes."]}}